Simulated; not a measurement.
{"about": "The threshold displacement energy is the least kinetic energy that one atom of a crystal has to be given for a defect to be left behind. It decides which ions and electrons damage the crystal in plasma etching, ion implantation and electron microscopy, and it depends strongly on the direction of the kick.", "case": "Al, bonded to 4 Sb, in AlSb (zinc blende structure), kicked in one direction (random direction 2, along [−1 0.15 0.55], 46° from pointing at a bonded neighbour)", "series": ["Displacing Al, bonded to 4 Sb, in AlSb (zinc blende structure), as the kick's direction (indexed in cubic axes) changes", "Displacing an atom A, bonded to 4 X, in crystals AX of the zinc blende structure, with the kick's direction fixed (random direction 2, along [−1 0.15 0.55], 46° from pointing at a bonded neighbour), as the crystal changes"], "method": "Born–Oppenheimer molecular dynamics in r²SCAN, in VASP (plane waves to 300 eV, the PAW files Al, Sb, one mean-value k-point, no spin, and Gaussian smearing of 0.1 eV), in a cell of 144 atoms at the lattice constants of r²SCAN. One atom of the relaxed crystal is given the kick, and our own velocity Verlet integrator moves the atoms on VASP's forces. Friction on the half of the atoms that lie farthest from the kick stands in for the rest of the crystal. A trajectory ends once every atom is back on a site of its own element, though not necessarily its first one, or once the damage has stopped changing. What is left is then relaxed, and counts as damage if an atom is still out of place and the cell lies over 0.5 eV above the perfect one. The kick is raised in strides of 20%, or more while no atom gets far, and the first stride that leaves damage is halved. Where an atom first went over 1.8 bonds and came back, at under two thirds of the threshold, the kicks 9.5% on either side are tried too.", "limits": "The nuclei are classical and start at rest, with no thermal or zero-point motion, which would blur the threshold. The electrons stay in their lowest state without spin, so excited states and doping play no part. The cell as a whole is neutral, though a vacancy and an interstitial in it can take opposite charges. Damage counts as lasting if it's still there at the end, however small the barrier to its healing, so much of it may not survive at room temperature. A stronger kick doesn't always leave more damage, and a narrow window of damage can be missed between the kicks that were tried, or below them.", "tests_of_the_method": "The cell's size, the friction and the rules for ending a trajectory were tested without DFT, on 180 thresholds in eight classical models of Si, diamond, SiC, GaN, CdTe, quartz and MgO, against longer runs in cells of about 4,000 atoms with no friction, and with the damage relaxed in both. Of the thresholds for any damage, 60% were the same and 86% within 20%, but 8% differed by over a factor of 1.5, and those for a vacancy and an interstitial did about as well. In the same models a search in steps of 9.5% found a lower window of damage in a tenth of the cases, a median 30% lower. The PAW files' errors at short range are from two free atoms' energy in r²SCAN, in VASP at 400 eV, less that with all electrons, in PySCF. Of 24 relaxed vacancy–interstitial pairs that were drawn at random (in Al2O3, AlN, GaAs, Ge, MgO, Si3N4, SiC, SiGe, SiO2), and run for 0.5 ps at about 250 K, 24 lasted. ", "lab_check": "In tetrahedral semiconductors this method passed its check against measurements. It sets r²SCAN's least threshold for a vacancy and an interstitial, over 10 to 16 directions, against one study's least threshold for each atom, as measured by irradiation with electrons: Si in Si, 10.4 against 12.9 eV (−19%, Loferski and Rappaport, Phys. Rev. 111, 432 (1958)); Ge in Ge, 9.52 against 14.5 eV (−34%, Loferski and Rappaport, Phys. Rev. 111, 432 (1958)); C in diamond, 31.1 against 35 eV (−11%, Phys. Rev. B 14, 3690 (1976)); C in SiC (3C), 18 against 21 eV (−14%, Limoge, C. R. Physique 9, 370 (2008)); As in GaAs, 10.4 against 10 eV (+4%, Barry et al., IEEE Trans. Nucl. Sci. 37, 1726 (1990)); P in InP, 10.4 against 8 eV (+30%, Massarani and Bourgoin, Phys. Rev. B 34, 2470 (1986)); Ga in GaN, 23.7 against 19 eV (+25%, IEEE Trans. Nucl. Sci. (2002)). The median error is 19%, against a pass mark of 25%. Of the 13 pairs whose measured values differ by a factor of 1.5 or more, 11 are in the right order, against a mark of 80%, and the error in their log ratios is 32% of those ratios' size, against a mark of 50%. Our rule for an empty site was changed after InP's first results had been seen. That is 7 of the 14 atoms that were planned, and the rest were left out for their cost and their little use in chips. Indium in InP wasn't among them, as its two measurements disagree (3 to 4 eV, and 6.7), but our 10.4 eV is at least 55% over both, and with 6.7 the pairs' order would just miss its mark. Our damage may be among any element and has to last only a picosecond or less, whereas a measurement is put down to one element, and sees only defects that last far longer.", "crystal_in_r²SCAN": {"name": "AlSb (zinc blende structure)", "axes_in_which_directions_are_indexed_Å": {"a": [6.181, 0.0, 0.0], "b": [0.0, 6.181, 0.0], "c": [0.0, 0.0, 6.181]}, "volume_per_atom_Å³": 29.52, "masses_Da": {"Al": 26.98, "Sb": 121.76}, "shortest_distance_between_the_supercell's_images_Å": 18.0, "the_struck_atom's_bonds_Å": {"Sb": [2.68, 2.68, 2.68, 2.68]}, "the_struck_atom's_Bader_charge": 1.7, "mean_Bader_charges": {"Al": 1.7, "Sb": -1.7}}, "direction": {"name": "random direction 2, along [−1 0.15 0.55], 46° from pointing at a bonded neighbour", "unit_vector": [-0.869, 0.134, 0.476], "atoms_near_its_line": [{"element": "Sb", "ahead_Å": 0.82, "aside_Å": 2.55}, {"element": "Sb", "ahead_Å": 1.87, "aside_Å": 1.91}, {"element": "Al", "ahead_Å": 4.16, "aside_Å": 1.35}, {"element": "Sb", "ahead_Å": 4.97, "aside_Å": 1.24}]}, "threshold_displacement_energy_in_r²SCAN": {"for_any_lasting_damage": {"eV": 19.7, "between_eV": [18.8, 20.6]}, "for_a_vacancy_and_an_interstitial": {"eV": 19.7, "between_eV": [18.8, 20.6]}, "about": "Each is the middle of the two kicks that it lies between. The second needs an empty site: one that is left over when as many sites as possible are each given an atom of their own, within 0.8 of their shortest bond, or 0.65 for an atom of another element that has a nearer site. The second is usually sought up to three times the first, or 153 eV. The first also counts switched bonds and swapped atoms, if they cost over 0.5 eV. Either counts damage among any of the crystal's elements, and not only the struck one."}, "kicks_tried_in_r²SCAN": [{"kick_eV": 6.91, "outcome": "no damage: the crystal healed", "farthest_move_of_the_struck_atom_Å": 3.39, "most_kinetic_energy_of_another_atom_eV": 1.8, "fs": 260, "steps": 79, "drift_in_energy_as_percent_of_the_kick": 0.2}, {"kick_eV": 8.29, "outcome": "no damage: the crystal healed", "farthest_move_of_the_struck_atom_Å": 3.64, "most_kinetic_energy_of_another_atom_eV": 1.5, "fs": 283, "steps": 87, "drift_in_energy_as_percent_of_the_kick": -0.4}, {"kick_eV": 9.95, "outcome": "no damage: the crystal healed", "farthest_move_of_the_struck_atom_Å": 3.72, "most_kinetic_energy_of_another_atom_eV": 1.6, "fs": 273, "steps": 86, "drift_in_energy_as_percent_of_the_kick": 0.0}, {"kick_eV": 11.9, "outcome": "no damage: the crystal healed", "farthest_move_of_the_struck_atom_Å": 3.7, "most_kinetic_energy_of_another_atom_eV": 1.5, "fs": 259, "steps": 91, "drift_in_energy_as_percent_of_the_kick": -0.4}, {"kick_eV": 14.3, "outcome": "no damage: the crystal healed", "farthest_move_of_the_struck_atom_Å": 3.66, "most_kinetic_energy_of_another_atom_eV": 1.9, "fs": 405, "steps": 133, "drift_in_energy_as_percent_of_the_kick": 0.0}, {"kick_eV": 17.2, "outcome": "no damage: the crystal healed", "farthest_move_of_the_struck_atom_Å": 3.61, "most_kinetic_energy_of_another_atom_eV": 3.1, "fs": 342, "steps": 119, "drift_in_energy_as_percent_of_the_kick": -0.3}, {"kick_eV": 18.8, "outcome": "no damage: the crystal healed", "farthest_move_of_the_struck_atom_Å": 3.76, "most_kinetic_energy_of_another_atom_eV": 3.8, "fs": 651, "steps": 197, "drift_in_energy_as_percent_of_the_kick": -0.7}, {"kick_eV": 20.6, "outcome": "damage (empty sites: 1 Al; atoms between sites or sharing one: 1 Al)", "farthest_move_of_the_struck_atom_Å": 5.6, "most_kinetic_energy_of_another_atom_eV": 4.7, "stored_energy_eV": 4.64, "fs": 1428, "steps": 354, "drift_in_energy_as_percent_of_the_kick": -0.7}], "course_of_the_weakest_damaging_kick_in_r²SCAN": {"kick_eV": 20.6, "columns": ["fs", "the struck atom's distance from its site, Å", "its kinetic energy, eV", "the cell's potential energy, eV"], "rows": [[3.72, 0.45, 19.85, 0.75], [5.62, 0.67, 19.0, 1.6], [7.56, 0.9, 17.93, 2.65], [10.59, 1.23, 16.37, 4.14], [15.88, 1.78, 15.54, 4.62], [24.41, 2.65, 14.84, 4.92], [36.29, 3.57, 3.52, 14.46], [54.05, 3.55, 7.04, 7.17], [82.38, 3.28, 1.36, 11.59], [122.63, 2.59, 1.62, 12.55], [182.13, 2.77, 1.75, 15.32], [274.01, 3.85, 0.65, 14.75], [404.51, 4.83, 0.68, 13.96], [607.51, 5.56, 0.01, 12.27], [911.2, 4.83, 0.03, 11.25], [1369.18, 4.84, 0.1, 8.68]], "highest_potential_energy": {"eV": 17.61, "as_percent_of_the_kick": 85, "fs": 228.4, "the_struck_atom's_distance_from_its_site_Å": 3.67}, "most_kinetic_energy_of_another_atom": {"element": "Sb", "eV": 4.69, "fs": 49.4}, "closest_approaches_Å": {"Al–Al": 2.01, "Al–Sb": 1.76, "Sb–Sb": 2.85}, "error_of_the_PAW_files_for_two_free_atoms_that_close_as_percent_of_the_kick": {"Al–Sb": -0.4}}, "what_it_leaves_in_r²SCAN": {"kick_eV": 20.6, "the_struck_atom_ends": "between sites, 5.2 Å from its start", "empty_sites": [{"element": "Al", "from_the_struck_atom's_site_Å": 0.0}], "atoms_out_of_place": 1, "those_atoms": [{"atom": "the struck Al (number 0)", "moved_Å": 5.24, "nearest_site": "Sb", "from_that_site_Å": 2.62, "from_the_nearest_empty_site_or_its_periodic_image_Å": 5.24, "neighbours_Å": [["Sb", 2.69], ["Sb", 2.7], ["Sb", 2.7], ["Sb", 2.76]]}], "atoms_that_took_a_like_atom's_site": 0, "stored_energy_eV": 4.64, "stored_as_percent_of_the_kick": 23}, "energies_by_method": {"about": "Single points in VASP, without spin, on the r²SCAN structures from the kick of 20.6 eV, each less the perfect cell's energy in the same method. They show how far the methods agree on the energies behind the threshold, and aren't thresholds themselves.", "potential_energy_of_its_highest_frame": {"r²SCAN": {"eV": 17.61}, "PBEsol": {"eV": 15.15, "percent_over_r²SCAN": -13.9}, "RPBE": {"eV": 16.03, "percent_over_r²SCAN": -9.0}, "HSE06": {"eV": 17.89, "percent_over_r²SCAN": 1.6}, "with_other_settings": {"r²SCAN on four k-points": {"eV": 17.59, "percent_over_r²SCAN": -0.1}}, "the_methods_agree_on_its_sign": true}, "energy_stored_in_the_relaxed_damage": {"r²SCAN": {"eV": 4.64}, "PBEsol": {"eV": 3.81, "percent_over_r²SCAN": -17.8}, "RPBE": {"eV": 3.88, "percent_over_r²SCAN": -16.3}, "HSE06": {"eV": 4.93, "percent_over_r²SCAN": 6.3}, "with_other_settings": {"r²SCAN on four k-points": {"eV": 4.66, "percent_over_r²SCAN": 0.4}}, "the_methods_agree_on_its_sign": true}, "spin": "In r²SCAN, a start from parallel moments on the atoms around the damage finds no lower state with spin."}, "projectiles_from_r²SCAN's_threshold_for_any_damage": {"about": "The least energy with which each could hand a free atom of this element 19.7 eV, in one head-on collision. These aren't a real ion's thresholds: it loses energy on its way in and pushes on several atoms at once, but in a compound can hand on more by way of another element's atom.", "ions_eV": {"H": 142.0, "He": 43.8, "B": 24.1, "F": 20.3, "Ar": 20.5, "As": 25.3, "Xe": 34.8}, "electron_keV": 202.0}, "structures": {"about": "Lengths are in Å, positions are Cartesian, and atoms are counted from 0.", "primitive_cell": {"symbols": ["Al", "Sb"], "cell": [[0.0, 3.0907, 3.0907], [3.0907, 0.0, 3.0907], [3.0907, 3.0907, 0.0]], "positions": [[0.0, 0.0, 0.0], [1.5453, 1.5453, 1.5453]]}, "struck_atom_of_the_primitive_cell": 0, "supercell_in_primitive_vectors": [[-5, 2, 2], [-2, 5, -1], [2, 1, -5]], "struck_atom_of_the_supercell": {"number": 0, "starts_at": [15.453, -12.363, -3.091]}, "supercell_after_the_kick_of_20.6_eV": {"symbols": ["Al", "Sb", "Al", "Sb", "Al", "Sb", "Al", "Sb", "Al", "Sb", "Al", "Sb", "Al", "Sb", "Al", "Sb", "Al", "Sb", "Al", "Sb", "Al", "Sb", "Al", "Sb", "Al", "Sb", "Al", "Sb", "Al", "Sb", "Al", "Sb", "Al", "Sb", "Al", "Sb", "Al", "Sb", "Al", "Sb", "Al", "Sb", "Al", "Sb", "Al", "Sb", "Al", "Sb", "Al", "Sb", "Al", "Sb", "Al", "Sb", "Al", "Sb", "Al", "Sb", "Al", "Sb", "Al", "Sb", "Al", "Sb", "Al", "Sb", "Al", "Sb", "Al", "Sb", "Al", "Sb", "Al", "Sb", "Al", "Sb", "Al", "Sb", "Al", "Sb", "Al", "Sb", "Al", "Sb", "Al", "Sb", "Al", "Sb", "Al", "Sb", "Al", "Sb", "Al", "Sb", "Al", "Sb", "Al", "Sb", "Al", "Sb", "Al", "Sb", "Al", "Sb", "Al", "Sb", "Al", "Sb", "Al", "Sb", "Al", "Sb", "Al", "Sb", "Al", "Sb", "Al", "Sb", "Al", "Sb", "Al", "Sb", "Al", "Sb", "Al", "Sb", "Al", "Sb", "Al", "Sb", "Al", "Sb", "Al", "Sb", "Al", "Sb", "Al", "Sb", "Al", "Sb", "Al", "Sb", "Al", "Sb"], "cell": [[12.3627, -9.272, -9.272], [12.3627, -9.272, 9.272], [-12.3627, -9.272, 9.272]], "positions": [[12.43, -9.35, -0.06], [16.82, -11.03, -1.76], [15.36, -15.39, -0.09], [17.02, -13.92, 1.46], [15.45, -18.54, 3.08], [17.01, -16.99, 4.62], [18.53, -15.45, 3.06], [20.08, -13.9, 4.61], [15.45, -21.64, 6.18], [16.99, -20.09, 7.72], [9.29, -9.27, -6.22], [10.81, -7.71, -4.65], [9.21, -12.49, -3.2], [10.82, -10.87, -1.6], [12.44, -9.35, -3.31], [13.95, -7.73, -1.59], [9.28, -15.5, 0.01], [10.81, -13.93, 1.55], [12.44, -12.58, -0.08], [13.97, -10.88, 1.54], [9.25, -18.57, 3.12], [10.81, -17.01, 4.64], [12.36, -15.49, 3.08], [13.9, -13.93, 4.64], [15.58, -12.49, 3.16], [17.01, -10.8, 4.64], [9.24, -21.63, 6.18], [10.81, -20.09, 7.71], [12.36, -18.55, 6.18], [13.9, -17.0, 7.73], [15.47, -15.47, 6.19], [17.0, -13.91, 7.73], [9.25, -24.7, 9.25], [10.81, -23.18, 10.81], [6.17, -9.28, -3.1], [7.72, -7.71, -1.57], [3.09, -15.46, 0.0], [4.64, -13.92, 1.55], [6.17, -12.37, -0.01], [7.72, -10.84, 1.56], [9.2, -9.31, -0.04], [10.84, -7.75, 1.52], [3.0, -18.64, 3.15], [4.65, -17.08, 4.62], [6.17, -15.47, 3.1], [7.72, -13.93, 4.64], [9.26, -12.39, 3.09], [10.81, -10.84, 4.64], [12.41, -9.32, 3.16], [13.93, -7.71, 4.65], [6.13, -18.63, 6.28], [7.73, -17.02, 7.71], [9.27, -15.46, 6.19], [10.82, -13.91, 7.72], [12.38, -12.37, 6.2], [13.91, -10.82, 7.74], [6.12, -21.53, 9.19], [7.73, -20.1, 10.8], [9.28, -18.54, 9.27], [10.83, -17.0, 10.81], [-0.01, -12.36, -0.01], [1.54, -10.82, 1.55], [3.09, -9.27, 0.01], [4.61, -7.72, 1.56], [6.17, -6.19, 0.01], [7.72, -4.63, 1.54], [0.0, -15.47, 3.05], [1.53, -13.91, 4.62], [3.09, -12.36, 3.08], [4.63, -10.81, 4.64], [6.16, -9.26, 3.08], [7.71, -7.74, 4.65], [3.21, -15.4, 6.06], [4.64, -13.91, 7.75], [6.18, -12.36, 6.17], [7.72, -10.82, 7.73], [9.27, -9.27, 6.19], [10.81, -7.73, 7.73], [3.31, -18.62, 9.19], [4.65, -16.98, 10.83], [6.22, -15.46, 9.27], [7.75, -13.91, 10.82], [9.28, -12.35, 9.27], [10.83, -10.83, 10.81], [6.21, -18.55, 12.35], [7.74, -17.0, 13.91], [0.02, -6.16, 0.02], [1.55, -4.63, 1.59], [3.09, -3.1, 0.04], [4.63, -1.57, 1.58], [-3.09, -12.35, 3.08], [-1.54, -10.81, 4.63], [0.02, -9.25, 3.11], [1.55, -7.69, 4.64], [3.16, -6.11, 3.16], [4.49, -4.49, 4.79], [-3.1, -15.44, 6.15], [-1.57, -13.89, 7.71], [0.01, -12.35, 6.18], [1.55, -10.8, 7.72], [3.09, -9.24, 6.17], [4.63, -7.69, 7.71], [6.11, -6.11, 6.11], [7.69, -4.63, 7.72], [0.03, -15.38, 9.23], [1.56, -13.89, 10.83], [3.09, -12.34, 9.26], [4.65, -10.81, 10.81], [6.17, -9.25, 9.24], [7.72, -7.73, 10.8], [3.11, -15.45, 12.37], [4.65, -13.9, 13.92], [6.19, -12.37, 12.35], [7.73, -10.81, 13.9], [3.09, -18.56, 15.47], [4.64, -17.01, 17.01], [0.0, 0.01, 0.0], [1.56, 1.52, 1.55], [-3.06, -6.18, 3.1], [-1.47, -4.66, 4.63], [0.08, -2.99, 3.15], [1.75, -1.75, 4.81], [-6.17, -12.37, 6.19], [-4.64, -10.81, 7.73], [-3.08, -9.27, 6.19], [-1.53, -7.72, 7.72], [0.08, -6.13, 6.28], [1.75, -4.46, 7.51], [-3.09, -12.35, 9.28], [-1.55, -10.81, 10.82], [0.0, -9.26, 9.28], [1.56, -7.72, 10.8], [-3.17, -15.39, 12.44], [-1.53, -13.91, 13.92], [-0.01, -12.35, 12.36], [1.55, -10.81, 13.9], [0.0, -15.47, 15.47], [1.55, -13.91, 17.0], [-6.18, -6.2, 6.18], [-4.64, -4.66, 7.75], [-6.2, -9.3, 9.3], [-4.64, -7.74, 10.83], [-6.25, -12.45, 12.44], [-4.67, -10.83, 13.91]]}}, "run_times": ["r²SCAN relaxation of the crystal's own cell in VASP (2 atoms): 74 s on 16 vCPUs (Intel Xeon).", "r²SCAN relaxation in VASP (144 atoms): 1,142 s on 32 vCPUs (AMD EPYC).", "a leg of a r²SCAN trajectory in VASP, 16 runs (144 atoms): 235 to 3,761 s each on 32 vCPUs (AMD EPYC, Intel Xeon).", "r²SCAN relaxation after a trajectory, in VASP (144 atoms): 379 s on 32 vCPUs (AMD EPYC).", "single points in VASP (r²SCAN, PBEsol, RPBE), 3 runs (144 atoms): 152 to 234 s each on 32 vCPUs (AMD EPYC).", "single point in VASP (r²SCAN), 4 runs (144 atoms): 220 to 573 s each on 32 vCPUs (AMD EPYC, Intel Xeon).", "single points in VASP (r²SCAN, HSE06), 3 runs (144 atoms): 1,514 to 2,394 s each on 32 vCPUs (AMD EPYC, Intel Xeon).", "r²SCAN single point in VASP, with Bader's charges by critic2 (144 atoms): 187 s on 32 vCPUs (AMD EPYC)."]}